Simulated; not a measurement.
{"formula": "Nb2Ir2InSb", "space_group": "I-42d", "property": "Seebeck coefficient against doping and temperature", "of": {"carriers": "holes"}, "method": {"name": "Boltzmann equation at a constant relaxation time, on r²SCAN's bands with spin–orbit coupling", "program": "The DFT code and BoltzTraP2 26.3.1", "known_error": "In our tests on 18 doped crystals with gaps under 1 eV in r²SCAN, it missed 76 measured coefficients by 24 μV/K in the median, and nine in ten by under 100."}, "notes": ["BoltzTraP2 interpolated the bands from 112 k-points that symmetry leaves distinct, and misses further points near the edges by about 2 meV.", "In an intermetallic compound of a transition metal, HSE06 can make the gap far too wide.", "The undoped values hang on the gap, and the coefficient above all on the assumption that electrons and holes have the same relaxation time. At 300 K they hold only for a perfect crystal, since a real one's defects can outnumber so few carriers. At 300 K the coefficient can be tens of μV/K off, since the sums count no state over 18 kT from the Fermi level.", "Each mass is that of one parabolic band with as many holes and the same conductivity or Seebeck coefficient. Those are of the holes alone, and count the undoped crystal's own among them.", "The values without an axis are for grains of all orientations side by side.", "While one sign of carrier conducts, the coefficient depends on how the relaxation time changes with energy, and not on its length. The second set of values has scattering in proportion to the density of states, which in doped crystals missed measurements by more, nearly always falling short, and sometimes had the wrong sign.", "Doping only moves the Fermi level in the static crystal's bands, which is crude at 10²¹ per cm³. Phonon drag and polarons are left out, and whether the crystal can be so doped or so heated isn't calculated.", "The remaining notes are on the crystal's structure and ground state.", "In an intermetallic compound, boride, carbide or silicide of a transition metal, the gap in r²SCAN can be too wide as well as too narrow."], "caution": "Some of these results are doubtful; see the notes after them.", "values": {"net_doping_per_cm3": [1e+18, 1e+19, 1e+20, 1e+21], "seebeck_coefficient_microvolt_per_K": {"300 K": [450, 256, 97, 56], "600 K": [505, 362, 187, 98], "900 K": [-29, 340, 270, 138]}, "seebeck_coefficient_with_scattering_by_density_of_states_microvolt_per_K": {"300 K": [387, 199, 52, -48], "600 K": [424, 285, 106, -33], "900 K": [-75, 239, 165, 7]}, "seebeck_coefficient_by_axis_microvolt_per_K": {"a": {"300 K": [449, 256, 97, 51], "600 K": [511, 360, 184, 94], "900 K": [16, 353, 266, 135]}, "c": {"300 K": [453, 260, 101, 77], "600 K": [466, 376, 204, 118], "900 K": [-193, 271, 290, 155]}}, "conductivity_over_relaxation_time_1e18_per_ohm_m_s": {"300 K": [0.064, 0.64, 5.7, 31], "600 K": [0.056, 0.52, 4.7, 26], "900 K": [0.26, 0.42, 3.2, 21]}, "conductivity_over_relaxation_time_by_axis_1e18_per_ohm_m_s": {"a": {"300 K": [0.084, 0.83, 7.5, 38], "600 K": [0.073, 0.68, 6.1, 32], "900 K": [0.3, 0.53, 4.1, 26]}, "c": {"300 K": [0.024, 0.24, 2.2, 16], "600 K": [0.023, 0.21, 1.9, 13], "900 K": [0.17, 0.2, 1.4, 10]}}, "undoped_seebeck_coefficient_microvolt_per_K": {"300 K": -126, "600 K": -86, "900 K": -106}, "undoped_seebeck_coefficient_with_scattering_by_density_of_states_microvolt_per_K": {"300 K": -340, "600 K": -129, "900 K": -132}, "undoped_seebeck_coefficient_by_axis_microvolt_per_K": {"a": {"300 K": -51, "600 K": -23, "900 K": -62}, "c": {"300 K": -466, "600 K": -320, "900 K": -254}}, "undoped_conductivity_over_relaxation_time_1e18_per_ohm_m_s": {"300 K": 2.7e-05, "600 K": 0.021, "900 K": 0.26}, "undoped_conductivity_over_relaxation_time_by_axis_1e18_per_ohm_m_s": {"a": {"300 K": 3.4e-05, "600 K": 0.025, "900 K": 0.3}, "c": {"300 K": 1.5e-05, "600 K": 0.014, "900 K": 0.18}}, "undoped_carriers_of_each_sign_per_cm3": {"300 K": 190000000000000.0, "600 K": 1.8e+17, "900 K": 2.8e+18}, "fermi_level_below_the_valence_band_top_eV": {"300 K": [-0.07, 0.0, 0.1, 0.3], "600 K": [-0.2, -0.08, 0.06, 0.26], "900 K": [-0.29, -0.2, -0.02, 0.2]}, "conductivity_mass_in_electron_masses": {"300 K": [0.44, 0.44, 0.49, 0.91], "600 K": [0.53, 0.54, 0.6, 1.1], "900 K": [0.8, 0.81, 0.87, 1.4]}, "seebeck_mass_in_electron_masses": {"300 K": [0.71, 0.72, 0.75, 1.9], "600 K": [0.83, 0.84, 0.92, 1.8], "900 K": [1.2, 1.2, 1.2, 1.8]}, "highest_power_factor_over_relaxation_time_1e10_W_per_m_K2_s": {"300 K": 9.6, "600 K": 25, "900 K": 39}, "doping_at_that_power_factor_per_cm3": {"300 K": 1e+21, "600 K": 1e+21, "900 K": 1e+21}, "seebeck_coefficient_at_that_power_factor_microvolt_per_K": {"300 K": 56, "600 K": 98, "900 K": 138}, "with_a_coefficient_of_at_least_100_microvolt_per_K": {"highest_power_factor_over_relaxation_time_1e10_W_per_m_K2_s": {"300 K": 5.7, "600 K": 25}, "doping_at_that_power_factor_per_cm3": {"300 K": 5e+19, "600 K": 9e+20}, "seebeck_coefficient_at_that_power_factor_microvolt_per_K": {"300 K": 132, "600 K": 100}}, "gap_of_these_bands_eV": 0.56}, "structure": {"cell": {"a": 6.198, "c": 12.418}, "sites": [["Nb", "8c", 0, 0, 0.2465], ["Ir", "8d", 0.2589, 0.25, 0.125], ["In", "4a", 0, 0, 0], ["Sb", "4b", 0, 0, 0.5]], "relaxed_in": "r²SCAN", "starting_structure": "a calculated one from the Open Quantum Materials Database"}, "ground_state": {"method": "r²SCAN", "program": "dft", "energy_above_hull_meV_per_atom": 0, "magnetic_order": "none"}, "notes_on_the_results": {"notes": ["The undoped crystal's own electrons and holes change the coefficient by 10 μV/K or more up to 10¹⁸ per cm³ at 600 K and up to 10¹⁹ at 900 K, and the second set's often at heavier doping and lower temperature too. Those values, of which some even have their sign reversed, hang on the gap, and on giving electrons and holes the same relaxation time. HSE06 gives these bands a gap of 1.00 eV.", "The bands have a gap of 0.56 eV, against a gap of 0.54 eV without spin–orbit coupling.", "Within 0.3 eV of their top, the valence bands have maxima at Γ (one valley, shared by 2 bands), at the zone-boundary point k = (0.5, 0.5, 0) (2 valleys, 0.25 eV lower) and at the zone-boundary point k = (0.5, 0.5, 0) (2 valleys, 0.27 eV lower). Here k is in the reciprocal axes of the conventional cell. Valleys with a barrier of under 15 meV between them count as one.", "The highest power factor is sought among the dopings of 10¹⁷ to 10²¹ per cm³ that give the coefficient the carriers' own sign, and leave the Fermi level within 0.5 eV of the gap. At 300, 600 and 900 K it is still rising at one of those limits. At 300 and 600 K its coefficient is under 100 μV/K in size, so the carriers' own conduction of heat would leave a poor thermoelectric."]}, "run_times": {"this_property": ["r²SCAN+SOC single point with band energies, 4 runs (12 atoms, 75 k-points): from 15 s (bands at 3 k-points) to 37 s (bands at 55 k-points) on 16 vCPUs (AMD EPYC), summing to 1.8 min.", "BoltzTraP2, band interpolation and Boltzmann transport (12 atoms, 30 bands, 112 irreducible k-points): 11 s on 4 vCPUs (AMD EPYC).", "BoltzTraP2, band interpolation and search for valleys (12 atoms, 30 bands, 112 irreducible k-points): 6 s on 4 vCPUs (AMD EPYC).", "Together these used 30 vCPU-minutes."]}}